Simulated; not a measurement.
{"formula": "Sr6Pt2N", "space_group": "P2_1/c", "property": "orbital make-up of the electronic states", "method": {"name": "r²SCAN, with Löwdin's projections of the states", "program": "our DFT code", "known_error": "In our tests on 61 crystals, our DFT code and VASP agreed within 0.05 eV on a centre and 1 point on a share nine times in ten, but another choice of orbitals often changes a share by 10 to 60% of itself, and typically moves a centre by 0.1 eV, or by 0.3 for an early metal's d and 0.7 for a metal's p."}, "notes": ["Our DFT code projects the states on free atoms' orbitals, made orthogonal by Löwdin's method, and our own script averages over energy, so counts and shares are approximate.", "A shell's centre is the mean energy of the middle 80% of its filled states, over all its element's atoms, and its marks are the means around their 10% and 90% points. Its count includes its share of the bonds, so a formally empty shell has one too.", "What a shell has below the lowest energy that is counted, as in the 2s bands of N, O and F, is left out, so its count can be short.", "Energies are from the Fermi level, and states are counted down to −12 eV. A shell may have gaps between its marks, so its centre is a mean and needn't be a level. Weight in a distant band can pull a mark far out, and the centre too.", "Densities of states are of both spins, and are converged to about 5%, except beside narrow peaks and in dips. Those at the Fermi level are averaged over about 0.1 eV, so beside a steep edge they take in its tail.", "The rest of the states lies in shells that aren't named, such as most elements' outer s, or in no orbital, as between the atoms. Most metals' empty p shells aren't projected on, so their neighbours' counts and shares take in part of that weight.", "The empty d shell of Sr is projected on for the shares, and not for the counts.", "The d shell of Sr is wide enough to take in part of the neighbours' states, so its weight at the Fermi level can be too high.", "These states are calculated without spin–orbit coupling, which would split Pt 5d."], "structure": {"cell": {"a": 7.063, "b": 8.006, "c": 12.184, "beta": 124.74}, "sites": [["Sr", "4e", 0.1144, 0.0398, 0.2388], ["Sr", "4e", 0.2111, 0.7046, 0.0609], ["Sr", "4e", 0.3654, 0.1532, 0.0619], ["Pt", "4e", 0.2883, 0.1089, 0.7499], ["N", "2a", 0, 0, 0]], "relaxed_in": "r²SCAN", "starting_structure": "a calculated one from the Alexandria database"}, "values": {"filled_shells": {"Pt 5d": {"electrons_per_atom": 9.6, "centre_eV": -2.67, "lower_mark_eV": -2.9, "upper_mark_eV": -2.4}, "N 2p": {"electrons_per_atom": 4.9, "centre_eV": -1.96, "lower_mark_eV": -2.5, "upper_mark_eV": -1.1}}, "states_at_the_fermi_level_per_eV_per_atom": 0.48, "mean_states_per_eV_per_atom_in_ranges_from_the_fermi_level": {"−1.5 to 0 eV": 0.37, "−0.3 to 0 eV": 0.55, "0 to 0.3 eV": 0.39, "0 to 1.5 eV": 0.68}, "shares_at_the_fermi_level_percent": {"Sr 4d": 58, "N 2p": 7, "Pt 5d": 4, "the rest": 31}, "states_at_the_fermi_level_per_eV_per_atom_of_its_element": {"Sr 4d": 0.41, "Pt 5d": 0.078, "N 2p": 0.31}}, "ground_state": {"method": "r²SCAN", "program": "our DFT code", "energy_above_hull_meV_per_atom": 31, "magnetic_order": "none"}, "notes_on_the_results": {"notes": ["Within 1.5 eV of the Fermi level the density of states, per eV and atom and averaged over about 0.1 eV, is highest (1.01) at +1.20 eV. Within 1.5 eV of the Fermi level it is lowest (0.024) at the lower end of that range."]}, "run_times": {"this_property": ["Our DFT code, r²SCAN single point with density of states, 2 runs (18 atoms, 100 k-points, 560-point k-mesh for the density of states): 95 s to 1.7 min each on 16 vCPUs (AMD EPYC).", "Of these, the runs added for the analysis of the shells (methods run: r²SCAN) used 28 vCPU-minutes.", "Of these, the runs added for the analysis of the Fermi level (methods run: r²SCAN) used 25 vCPU-minutes.", "A calculation may also rest on runs that weren't added for it."]}}